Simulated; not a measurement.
{"formula": "ScAl2", "space_group": "Fd-3m", "property": "relaxed structure and ground state", "method": {"name": "LDA", "program": "dft", "in_general": "The crystal is relaxed with density functional theory in a plane-wave PAW code, using LDA, the local density approximation, with spin. DFT starts from a learned potential's guess (PET-MAD or PET-OMat) where that lies near the starting structure, and from the starting structure too where the guess goes far. A few collinear magnetic orders are tried wherever a moment survives, and the relaxation keeps the starting symmetry unless such an order lowers it. All this is at 0 K, for perfectly ordered crystals, without zero-point energy, spin–orbit coupling, a Hubbard U or long-range dispersion forces.", "caveats": ["Its PAW files were made for PBE, and in tests two programs' LDA formation energies typically differed by 0.01 eV per atom, and by 0.02 in oxides."]}, "structure": {"origin_choice": 2, "cell": {"a": 7.452}, "sites": [["Sc", "8a", 0.125, 0.125, 0.125], ["Al", "16d", 0.5, 0.5, 0.5]], "relaxed_in": "LDA", "starting_structure": "a calculated one from the Materials Project", "before_relaxation": {"space_group": "Fd-3m", "origin_choice": 2, "cell": {"a": 7.555}, "sites": [["Sc", "8a", 0.125, 0.125, 0.125], ["Al", "16d", 0.5, 0.5, 0.5]]}}, "values": {"volume_Å3_per_atom": 17.24, "density_g_per_cm3": 3.18, "formation_energy_eV_per_atom": -0.506, "band_gap_eV": 0.0, "magnetic_order": "none"}, "notes_on_the_results": {"notes": ["Relaxed ScAl₂: space group Fd-3m, 6 atoms in the primitive cell, 17.24 Å³ per atom, 3.18 g/cm³", "Neighbours: Sc has 12 Al at 3.09 Å and 4 Sc at 3.23 Å. Al has 6 Al at 2.63 Å and 6 Sc at 3.09 Å [icosahedron].", "Formation energy: −0.506 eV per atom, from hcp Sc (space group P6_3/mmc) and fcc Al (space group Fm-3m).", "Magnetism: no moments. No lower state came from starting with parallel or opposed spins.", "Band gap (LDA): none, so it is a metal. The density of states at the Fermi level, averaged over about 0.1 eV, is 0.63 per eV per atom."]}, "run_times": {"this_calculation": ["LDA single point, 12 runs: from 3 s (6 atoms, 7×7×7 k-mesh, light settings) to 10 s (12 atoms, 216 k-points, spin-polarised, light settings) on 4 vCPUs, summing to 63 s.", "LDA relaxation (6 atoms, 7×7×7 k-mesh, 5 steps): 6 s on 4 vCPUs (Intel Xeon).", "LDA single point with band energies (6 atoms, 432 k-points, bands at 83 k-points): 6 s on 4 vCPUs (Intel Xeon).", "Together these used 5.0 vCPU-minutes."]}}